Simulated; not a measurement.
{"formula": "Ba3SrFe2O9", "space_group": "P-3m1", "property": "magnetic ground state among collinear orders", "method": {"name": "r²SCAN+U (U = 2.5 eV on Fe)", "program": "dft", "known_error": "On oxides and halides with a U in our tests, it told rightly whether a magnet has a net moment or is an antiferromagnet in 158 of 184, missed measured ordered moments by 0.3 μB on average, and gave an order to 10 of 11 that really have none. Its competing phases and elements may have used any of our builds. Put on one zero, their energies agreed within 0.13 meV per atom in nine of ten, but about one magnetic run in fifty ended in another state."}, "notes": ["The moments are spins alone, and a site's is that within a sphere whose radius is about 0.4 of its atom's shortest bond.", "A label such as O2 counts that element's sites, in the structure's order.", "In our tests on oxides, the gap in r²SCAN with a U missed measured ones by 0.5 eV on average, and was about as often too wide as too narrow."], "caution": "Some of these results are doubtful; see the notes after them.", "values": {"magnetic_order": "antiferromagnetic", "kind_of_order_is_decided_in_this_method": true, "net_moment_μB_per_formula_unit": 0.0, "site_moments_μB": {"Fe": [2.76, -2.76], "O2": [0.04, -0.04]}, "list_of_orders": [{"order": "the ground state's order (spins opposed in none of the Fe–Fe pairs at 4.06 Å, all at 5.99 Å and none at 7.03 Å)", "energy_meV_per_magnetic_atom": -2.3}, {"order": "parallel spins", "energy_meV_per_magnetic_atom": 0}, {"order": "spins opposed in 1/3 of the Fe–Fe pairs at 4.06 Å, 2/3 at 5.99 Å and all at 7.03 Å", "energy_meV_per_magnetic_atom": 3.1}, {"order": "spins opposed in 1/3 of the Fe–Fe pairs at 4.06 Å, 1/3 at 5.99 Å and all at 7.03 Å", "energy_meV_per_magnetic_atom": 3.8}, {"order": "spins opposed in all of the Fe–Fe pairs at 4.06 Å, all at 5.99 Å and all at 7.03 Å", "energy_meV_per_magnetic_atom": 26}]}, "structure": {"cell": {"a": 5.74, "c": 7.339}, "sites": [["Ba", "1a", 0, 0, 0], ["Ba", "2d", "1/3", "2/3", 0.301], ["Sr", "1b", 0, 0, 0.5], ["Fe", "2d", "1/3", "2/3", 0.8399], ["O", "3e", 0.5, 0, 0], ["O", "6i", 0.1839, 0.8161, 0.7034]], "relaxed_in": "r²SCAN+U (U = 2.5 eV on Fe)", "starting_structure": "a calculated one from the Alexandria database"}, "ground_state": {"method": "r²SCAN+U", "program": "dft", "energy_above_hull_meV_per_atom": 86}, "notes_on_the_results": {"notes": ["By their coarse meshes of k-points, the list's energies can be several meV off.", "Spins are parallel out to 5.74 Å, and opposed in all of the Fe–Fe pairs at 5.99 Å and in none at 7.03 Å. The spins form (001) layers 2.4 to 5.0 Å apart, two up and two down. The pairs that O bridges at over 140° are Fe–O–Fe at 4.06 Å (180°), all parallel.", "This is the lowest state found from 15 collinear starts. The list's distances and energies, per Fe, are from rougher runs with fewer k-points, on the structure relaxed from parallel spins. With the full k-points, and relaxed only where that promised a gain, this state lies 2.4 meV per Fe below parallel spins. Relaxing this order promised next to no gain, so its structure is the one to which the parallel start relaxed. The list leaves out further states, from +3.8 up."]}}